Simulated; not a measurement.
{"formula": "Ni20Ga3B6", "space_group": "Fm-3m", "property": "dilute substitutional solute", "of": {"solute": "Al"}, "method": {"name": "r²SCAN supercell, relaxed in a fixed cell and corrected for its strain", "program": "dft", "known_error": "In pure non-magnetic metals, plain r²SCAN missed 22 measured heats of solution by 0.13 eV on average and up to 0.5, 32 changes of volume by 0.6 Å³ and up to 3.8, with transition metals' the worst, and 18 bindings with a vacancy by 0.07 eV and up to 0.2, and all three heats at saturation were 0.3 to 0.7 eV too high; no compound was checked."}, "notes": ["One atom of Al took the place of one of Ga or Ni or B in a supercell of 116 atoms that repeats every 10.4 Å, and the atoms were relaxed in the fixed cell. Each of five unlike sites was calculated.", "An element's sites are numbered in the order in which the structure lists them."], "values": {"replaces": "Ga", "site": ["Ga", "4a", 0, 0, 0], "heat_of_solution_from_its_element_eV": -1.86, "chemical_potential_of_the_replaced_atom_for_that_heat_from_its_element_eV": -1.01, "heat_of_solution_at_saturation_eV": -0.11, "change_of_volume_Å3_per_solute_atom": -0.6}, "structure": {"cell": {"a": 10.4}, "sites": [["Ni", "32f", 0.3822, 0.3822, 0.3822], ["Ni", "48h", 0, 0.1688, 0.1688], ["Ga", "4a", 0, 0, 0], ["Ga", "8c", 0.25, 0.25, 0.25], ["B", "24e", 0.2761, 0, 0]], "relaxed_in": "r²SCAN", "starting_structure": "a calculated one from the Materials Project"}, "ground_state": {"method": "r²SCAN", "program": "dft", "energy_above_hull_meV_per_atom": 0, "magnetic_order": "none"}, "notes_on_the_results": {"notes": ["Its heat of solution on Ga1 is −1.86 eV, counted from fcc Al (space group Fm-3m), so dissolving it gives off heat. That is for the growth of the host that favours the solute most, with a chemical potential, counted from the element at 0 K, of −1.01 eV for Ga, in equilibrium with solid Ni₂₁Ga₂B₆ from the Materials Project and solid Ni₂B from the Materials Project. The heat would be −1.70 eV on Ga2, −0.82 eV on Ni2, −0.20 eV on Ni1 and 0.86 eV on B, in the growth that favours each. So those differences needn't be site preferences. The Al prefers the site of Ga1 to that of Ni2 by 1.20 eV where the host is grown poorest in Ga or B, and the site of Ga1 to that of Ni2 by 0.51 eV where it is poorest in Ni. At saturation the heat on Ga1 is −0.11 eV, with chemical potentials, counted from the elements at 0 K, of −1.67 eV for Al and −0.94 eV for Ga, in equilibrium with solid Ni₂₀Al₃B₆ from the Materials Project. With little or no cost even then, it may dissolve far beyond the dilute limit, or form a compound that isn't listed.", "With the Al on Ga1, relaxing moves the nearest atoms: 12 Ni by under 0.01 Å; 6 B by 0.02 Å inwards. The Al stays on the site, and as nearest neighbours has 12 Ni at 2.48 Å and 6 B at 2.85 Å. By the cell's stress and the host's bulk modulus, each atom of Al would shrink the crystal by 0.6 Å³, or 6% of a mean atom's volume. This state has no moments, and no run started with one on the solute.", "On Ga2 the Al would change the volume by −0.5 Å³, and has 16 Ni at 2.39 to 2.85 Å. On Ni2 it would change the volume by +3.1 Å³, and has 2 B at 2.23 Å, 9 Ni at 2.30 to 2.54 Å and 1 Ga at 2.66 Å. On Ni1 it would change the volume by +4.0 Å³, and has 3 B at 2.24 Å, 9 Ni at 2.47 to 2.54 Å and 1 Ga at 2.57 Å. On B it would change the volume by +11.1 Å³, and has 8 Ni at 2.23 Å.", "No site between the atoms was calculated. Each cell was relaxed again after the Al had been pushed 0.3 Å off its place, so that no symmetry could hold it. That gained no more than 0.02 eV. A lower form may still have been missed. Zero-point motion and the entropy of vibrations are left out."]}, "run_times": {"this_property": ["Choice of a supercell, 2 runs: 1 to 2 s each on 16 vCPUs (AMD EPYC).", "r²SCAN single point, 13 runs: from 11 s (29 atoms, 8×8×8 k-mesh) to 6.6 min (116 atoms, 128 k-points) on 16 vCPUs, summing to 31 min.", "r²SCAN relaxation in a fixed cell, 15 runs (116 atoms, 3×3×3 k-mesh): from 27 s (4 steps) to 11 min (5 steps) on 16 vCPUs, summing to 53 min.", "Together these used 22 vCPU-hours.", "Its runs, timed or not, include those on the perfect crystal, but not any shared ones behind its elements' energies and its competing phases."]}}